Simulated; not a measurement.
{"formula": "NaLa2IrO6", "space_group": "P2_1/c", "property": "magnetic ground state among collinear orders", "method": {"name": "r²SCAN", "program": "dft", "known_error": "On insulators without a U in our tests, it told rightly whether a magnet has a net moment or is an antiferromagnet in 124 of 135, missed measured ordered moments by 0.4 μB on average, and gave an order to 9 of 22 that really have none. Its competing phases and elements may have used one too. Put on one zero, their energies agreed within 0.13 meV per atom in nine of ten, but about one magnetic run in fifty ended in another state."}, "notes": ["The moments are spins alone, and a site's is that within a sphere whose radius is about 0.4 of its atom's shortest bond. That holds only a third to three quarters of a 4d or 5d ion's spin.", "A label such as O1 counts that element's sites, in the structure's order.", "The values with spin–orbit coupling rest on a further run, with no atom moved and the spins started along c. All the others leave it out.", "The magnetic orders were compared without spin–orbit coupling, which is strong on Ir, and can change which is lowest."], "caution": "Some of these results are doubtful; see the notes after them.", "structure": {"cell": {"a": 5.586, "b": 5.924, "c": 9.691, "beta": 123.44}, "sites": [["Na", "2a", 0, 0, 0], ["La", "4e", 0.2293, 0.0663, 0.744], ["Ir", "2d", 0.5, 0, 0.5], ["O", "4e", 0.1552, 0.1763, 0.449], ["O", "4e", 0.2806, 0.7247, 0.4441], ["O", "4e", 0.3666, 0.0398, 0.2635]], "relaxed_in": "r²SCAN", "starting_structure": "a measured one from the Crystallography Open Database"}, "values": {"magnetic_order": "antiferromagnetic", "kind_of_order_is_decided_in_this_method": true, "net_moment_μB_per_formula_unit": 0.0, "site_moments_μB": {"Ir": [0.82, -0.82], "O1": [0.07, -0.07], "O2": [0.19, -0.19], "O3": [0.05, -0.05]}, "with_spin_orbit": {"sizes_of_spin_moments_μB": {"Ir": 0.74, "O": {"from": 0.05, "to": 0.17}}}, "without_it_on_the_same_k_points": {"sizes_of_spin_moments_μB": {"Ir": 0.82, "O": {"from": 0.05, "to": 0.19}}}, "list_of_orders": [{"order": "the ground state's order (spins opposed in none of the Ir–Ir pairs at 5.59 Å, half at 5.68 Å and all at 5.92 Å)", "energy_meV_per_magnetic_atom": -2.2}, {"order": "spins opposed in all of the Ir–Ir pairs at 5.59 Å, half at 5.68 Å and all at 5.92 Å", "energy_meV_per_magnetic_atom": -1.1}, {"order": "parallel spins", "energy_meV_per_magnetic_atom": 0}, {"order": "spins opposed in all of the Ir–Ir pairs at 5.59 Å, all at 5.68 Å and none at 5.92 Å", "energy_meV_per_magnetic_atom": 1.6}]}, "ground_state": {"method": "r²SCAN", "program": "dft", "energy_above_hull_meV_per_atom": 0}, "notes_on_the_results": {"notes": ["By their coarse meshes of k-points, the list's energies can be several meV off.", "Spins are parallel out to 5.59 Å, and opposed in half of the Ir–Ir pairs at 5.68 Å and in half at 5.80 Å. The spins form (010) layers 3.0 Å apart, two up and two down.", "This is the lowest state found from ten collinear starts. The list's distances and energies, per Ir, are from rougher runs with fewer k-points, on the structure relaxed from parallel spins. With the two compared states relaxed and with the full k-points, this state lies 2.4 meV per Ir below parallel spins. The list leaves out further states, from +3.4 up.", "Without a U, the gap in r²SCAN of a compound with moments on an open d shell can be several times too narrow.", "By the formula's charges, its Ir has four 5d electrons, and in an octahedron spin–orbit coupling usually leaves such an ion with no moment (J = 0). So the real crystal may well have no moments on Ir, and no order of them. In our tests K₂OsBr₆ and Ba₂YIrO₆ kept their moments even with the coupling, though both are really non-magnetic (Warzanowski et al., doi:10.1103/PhysRevB.108.125120, 2023; and Hammerath et al., arXiv:1707.06027, 2017)."]}}